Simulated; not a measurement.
{"formula": "RbBCl3", "space_group": "Pnnm", "property": "refractive index and optical absorption", "method": {"name": "r²SCAN+rVV10 by independent particles, moved to HSE06's gap, without excitons, local fields, phonons or spin–orbit coupling", "program": "dft", "known_error": "In our tests on 54 crystals with direct gaps over 1.2 eV, it missed the refractive index measured below the gap by 3% on average, while Abbe numbers were about a quarter too high, and absorption near the edge was often only half the measured."}, "notes": ["The onsets rest on HSE06's gap, which is too narrow in such halides, and leave out excitons, which lower a real edge and so take back part of that error. In our tests on five, that gap lay from 1.5 eV under the measured edge of absorption to 0.3 above it.", "Coordinates of k are in the reciprocal axes of the conventional cell.", "The remaining notes are on the crystal's structure and ground state.", "The gap of a halide in r²SCAN+rVV10 is typically 25 to 35% too narrow, by our tests."], "structure": {"cell": {"a": 7.26, "b": 9.838, "c": 6.771}, "sites": [["Rb", "4g", 0.0204, 0.2469, 0], ["B", "4g", 0.4027, 0.5479, 0], ["Cl", "4g", 0.4585, 0.7362, 0], ["Cl", "8h", 0.2443, 0.0118, 0.2743]], "relaxed_in": "r²SCAN+rVV10", "starting_structure": "a calculated one from the Alexandria database"}, "values": {"refractive_index_at_long_wavelengths": 1.7, "electronic_permittivity": 2.88, "refractive_index_at_589_nm": 1.72, "refractive_index_at_589_nm_by_polarisation": {"along a": 1.69, "along b": 1.72, "along c": 1.74}, "birefringence_at_long_wavelengths": 0.052, "birefringence_at_589_nm": 0.055, "abbe_number": 52, "onset_of_direct_absorption_at_1_per_μm_eV": 6.35, "onset_above_band_gap_eV": 0.14, "onset_of_direct_absorption_at_10_per_μm_eV": 6.53, "direct_absorption_at_589_nm_per_μm": 0, "efficiency_of_an_ideal_solar_cell_0.5_μm_thick_by_direct_absorption_percent": 0.0}, "ground_state": {"method": "r²SCAN+rVV10", "program": "dft", "energy_above_hull_meV_per_atom": 16, "magnetic_order": "none"}, "notes_on_the_results": {"notes": ["Every transition is moved up by 0.91 eV, which makes the least direct gap 6.34 eV, as in HSE06. The band gap in HSE06 is 6.21 eV, and without phonons nothing is absorbed between the two.", "The transition across r²SCAN+rVV10's least direct gap, at the zone-boundary point k = (0.5, 0.5, 0), is weak: its Kane energy 2|p|²/m is 0.90 eV, as a mean over polarisations (1.5 along a, 1.2 along b and 0.00 along c). Several states lie at each end, and the Kane energy is summed over those at one end. The first transition at that point whose mean Kane energy is 1 eV or more lies 1.24 eV higher.", "Some polarisation reaches 1 per μm at 6.34 eV, and at 6.45 eV all of them do, a spread of 0.12 eV. By axis, it is first reached at 6.34 eV along a, 6.34 eV along b and 6.45 eV along c.", "Up to 13 eV, the mean ε₂, smoothed by 0.1 eV, has peaks of 0.84 at 6.7 eV, 1.4 at 7.8 eV, 5.8 at 10.6 eV and 5.0 at 11.8 eV."]}, "run_times": {"this_property": ["HSE06 single point with band energies (20 atoms, 18 k-points, bands at 7 k-points): 55 s on 16 vCPUs (Intel Xeon).", "r²SCAN+rVV10 single point with independent-particle optics (20 atoms, 36 k-points, 18-point k-mesh for the optics, 155 bands, k·p interpolation between the k-points): 63 s on 4 vCPUs (AMD EPYC).", "r²SCAN+rVV10 single point with independent-particle optics (20 atoms, 36 k-points, 1 k-point for the optics, 51 empty bands): 39 s on 4 vCPUs (AMD EPYC).", "Together these used 21 vCPU-minutes."]}}